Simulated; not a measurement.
{"formula": "W2C", "space_group": "Pbcn", "property": "dilute substitutional solute", "of": {"solute": "Zr", "on_the_site_of": "W"}, "method": {"name": "r²SCAN supercell, relaxed in a fixed cell and corrected for its strain", "program": "dft", "known_error": "In pure non-magnetic metals, plain r²SCAN missed 22 measured heats of solution by 0.13 eV on average and up to 0.5, 32 changes of volume by 0.6 Å³ and up to 3.8, with transition metals' the worst, and 18 bindings with a vacancy by 0.07 eV and up to 0.2, and all three heats at saturation were 0.3 to 0.7 eV too high; no compound was checked."}, "notes": ["One atom of Zr took the place of one of W in a supercell of 48 atoms that repeats every 9.3 Å, and the atoms were relaxed in the fixed cell.", "No site between the atoms was calculated. Each relaxation kept its starting symmetry, so a lower form with less would have been missed. Zero-point motion and the entropy of vibrations are left out.", "The values leave out spin–orbit coupling."], "structure": {"cell": {"a": 4.716, "b": 6.079, "c": 5.207}, "sites": [["W", "8d", 0.244, 0.1232, 0.0811], ["C", "4c", 0, 0.3788, 0.25]], "relaxed_in": "r²SCAN", "starting_structure": "a calculated one from the Materials Project"}, "values": {"replaces": "W", "heat_of_solution_from_its_element_eV": -1.31, "chemical_potential_of_the_replaced_atom_for_that_heat_from_its_element_eV": 0.0, "heat_of_solution_at_saturation_eV": 0.34, "change_of_volume_Å3_per_solute_atom": 4.7}, "ground_state": {"method": "r²SCAN", "program": "dft", "energy_above_hull_meV_per_atom": 110, "magnetic_order": "none"}, "notes_on_the_results": {"notes": ["Its heat of solution on W is −1.31 eV, counted from ω-Zr (space group P6/mmm, lower in r²SCAN than its usual form), so dissolving it gives off heat. That is for the growth of the host that favours the solute most, with a chemical potential, counted from the element at 0 K, of 0.00 eV for W, in equilibrium with solid WC from the Materials Project. At saturation the heat on W is 0.34 eV, with chemical potentials, counted from the elements at 0 K, of −1.65 eV for Zr and 0.00 eV for W, in equilibrium with elemental W and solid ZrC from the Materials Project. The higher that is, the less dissolves there. The other elements' sites weren't calculated, and may be cheaper. The host lies 110 meV per atom above its competing phases, which set the chemical potentials. Its own atoms' are on average that much higher, and one element's may be several times that, which would shift the heats.", "Relaxing moves the nearest atoms: 3 C by 0.08 Å outwards on average. By the cell's stress and the host's bulk modulus, each atom of Zr would swell the crystal by 4.7 Å³, or 38% of a mean atom's volume. For the fixed cell's strain, 0.03 eV has been taken off its energy there. The Zr has next to no moment."]}, "run_times": {"this_property": ["Choice of a supercell: 2 s on 16 vCPUs (AMD EPYC).", "r²SCAN single point, 5 runs: from 10 s (12 atoms, 1,024 k-points) to 3.1 min (48 atoms, 256 k-points) on 16 vCPUs (AMD EPYC), summing to 4.9 min.", "r²SCAN relaxation in a fixed cell, 2 runs (48 atoms, 3×3×3 k-mesh): 51 s (5 steps) and 53 s (4 steps) on 16 vCPUs (AMD EPYC).", "Together these used 1.8 vCPU-hours.", "Its runs, timed or not, include those on the perfect crystal, but not any shared ones behind its elements' energies and its competing phases."]}}